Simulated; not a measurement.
{"title": "C₂H₅* + H* → C₂H₆(g), at an adatom and the nearest rest atom (N–C₂H₅ and Al–H) on otherwise H-covered AlN(0001)-2×2 with N adatoms", "sort": "recombinative desorption", "process": "epitaxy on AlN from the vapour, or its doping, pretreatment or contamination", "equation": "C₂H₅* + H* → C₂H₆(g)", "surface": "H-covered AlN(0001)-2×2 with N adatoms: the face that ends in Al, with one adatom over a hollow and one rest atom in each 2×2 unit. Each dangling bond bears H, except at the reacting site. The site is an adatom and the nearest rest atom (N and Al), of which the first bears C₂H₅ and the second H. In the equation, * marks a group on the surface.", "series": [{"series": "recombinative desorption, as the reaction changes (crystal: AlN; face: (0001)-2×2 with N adatoms; cover of the other sites: H; site: an adatom and the nearest rest atom)", "what_changes": "the reaction", "here": "C₂H₅* + H* → C₂H₆(g), at an adatom and the nearest rest atom (N–C₂H₅ and Al–H)"}, {"series": "recombinative desorption, as the crystal changes (reaction: C₂H₅* + H* → C₂H₆(g); face: (0001)-2×2 with N adatoms; cover of the other sites: H; site: an adatom and the nearest rest atom)", "what_changes": "the crystal", "here": "AlN, at an adatom and the nearest rest atom (N–C₂H₅ and Al–H)"}, {"series": "recombinative desorption, as the face changes (reaction: C₂H₅* + H* → C₂H₆(g); crystal: AlN; cover of the other sites: H)", "what_changes": "the face", "here": "(0001)-2×2 with N adatoms, at an adatom and the nearest rest atom (N–C₂H₅ and Al–H)"}], "method": {"slab": "The slab has 8 atomic layers, and was built at the bulk's r²SCAN+rVV10 lattice constants. Its lowest two layers are held, as is the underside's ending of H on three dangling bonds in four and BF₃ on the fourth. The top's reconstruction and cover were chosen, and weren't tested against others. For this record DFT relaxed all but the 45 held atoms of the slab's 132 (Al₄₈B₃C₂H₁₉N₅₁F₉), in a periodic cell of 10.75 by 10.75 Å at 120° (1.00 nm²) that is 27.5 Å high.", "dft": "Plane-wave PAW DFT in our DFT code, with a cutoff of 570 eV (around which the plane waves fade out), a 2×2 mesh of k-points shifted from Γ by 0.5 and 0.5 of a step, Gaussian smearing of 0.02 eV and a dipole correction. Each gas is one molecule in a box, at the same cutoff. Structures were converged on r²SCAN+rVV10's own forces, to 0.03 eV/Å unless a doubt says otherwise, by our optimiser, in which a learned potential only chooses the next point. Each energy is then a single point with a search for lower electronic states, magnetic ones included. The values in HSE06-D3(BJ), rev-vdW-DF2 and RPBE are such single points on r²SCAN+rVV10's structures, and not those methods' own minima or saddles. RPBE has no dispersion term, so can put a state that dispersion binds, as it does a large adsorbed molecule, far too high.", "search": "Paths were searched with the potential PET-MAD (PET-MAD-S 1.6, learned from r²SCAN without spin), with D3(BJ) added. From 1 choice of reacting atoms it relaxed 99 poses with the bonds half made, tried to climb from 6 of them to saddles, and drove the bonds from 26 other starts, and found 3 paths, repeats included. 2 of the lowest paths were then tried in DFT. The record gives one that runs downhill from the gas if there is one, and otherwise the lowest, preferring those without side reactions. Each saddle has a negative curvature in DFT, and was followed down on both sides. A lower path, or another reaction altogether, may exist.", "zero_point_terms": "They are harmonic, from the vibrations of 16 atoms at and around the reacting bonds, with all the others held. Each is for r²SCAN+rVV10's own states, and needn't suit a method whose value is between others."}, "known_errors": ["This sort of step missed our check against measurements. Against 6 measured barriers to the desorption of H₂ from Si, Ge and diamond, and of HCl and HBr from Ge, with zero-point terms added and the lowest of our mechanisms for each, r²SCAN+rVV10 was off by 0.33 eV on average (15% of their mean size), and too high in 4. On the same structures the error was 0.34 eV (15%) in HSE06-D3(BJ), 0.43 eV (19%) in rev-vdW-DF2, 0.49 eV (21%) in RPBE. Of 8 differences over 0.3 eV between those cases, r²SCAN+rVV10 had the right sign in 8, and was off by 0.63 eV (39%) on average. Most of the references rest on desorption peaks with an assumed prefactor, and are uncertain by about 15%. The largest misses, on diamond, are each for one mechanism. ", "In 94 random steps of this kind, a second search with two to four times the tries found a path more than 0.1 eV lower, or one with no barrier, in 6, where barriers averaged 1.0 eV. Six slower ones hadn't ended, and neither search can find a mechanism that wasn't among its routes.", "On our structures, mostly of non-metals, VASP's single points repeated 133 of r²SCAN+rVV10's barriers to 0.008 eV on average (1% of their mean size), and 159 reaction energies to 0.012 eV (1%). A finer k-mesh moved such values by under 0.01 eV on average (under 1%), and by 0.17 eV at most.", "Energies are electronic ones, extrapolated to no smearing, with no zero-point, thermal or entropy terms and no spin–orbit coupling. They hold for this slab and coverage, and the slab's size wasn't varied for this case."], "doubts": ["Some of these results are doubtful; see the notes after them."], "reacting_bonds": {"site_and_mechanism": "the two groups join and leave", "bonds_to_form": ["C126–H125"], "bonds_to_break": ["N119–C126", "Al3–H125"]}, "outcome": "One saddle was found on the path.", "values": [{"quantity": "barrier", "definition": "The energy of the saddle less that of the surface before the step.", "eV": {"r²SCAN+rVV10": 3.81, "HSE06-D3(BJ)": 4.15, "rev-vdW-DF2": 3.75, "RPBE": 3.63}, "agreement": "The slab's 3 methods with dispersion span 0.40 eV, or 10% of r²SCAN+rVV10's value.", "zero_point_term_to_add_eV": {"r²SCAN+rVV10": -0.21}}, {"quantity": "reverse barrier", "definition": "The energy of the saddle less that of the path's end.", "eV": {"r²SCAN+rVV10": 2.38, "HSE06-D3(BJ)": 2.64, "rev-vdW-DF2": 2.29, "RPBE": 2.2}, "agreement": "The slab's 3 methods with dispersion span 0.35 eV, or 15% of r²SCAN+rVV10's value.", "zero_point_term_to_add_eV": {"r²SCAN+rVV10": -0.27}}, {"quantity": "reaction energy", "definition": "The energy of the products apart less that of the surface before the step. It's negative where the step releases energy. The surface after is the lowest of 2 relaxed forms.", "eV": {"r²SCAN+rVV10": 1.88, "HSE06-D3(BJ)": 2.01, "rev-vdW-DF2": 1.84, "RPBE": 1.25}, "agreement": "The slab's 3 methods with dispersion agree on the sign, and span 0.17 eV, or 9% of r²SCAN+rVV10's value. RPBE, without dispersion, has the same sign as r²SCAN+rVV10.", "zero_point_term_to_add_eV": {"r²SCAN+rVV10": 0.04}}, {"quantity": "reaction energy before anything leaves", "definition": "The energy of the path's end less that of the surface before the step.", "eV": {"r²SCAN+rVV10": 1.43, "HSE06-D3(BJ)": 1.51, "rev-vdW-DF2": 1.47, "RPBE": 1.42}, "agreement": "The slab's 3 methods with dispersion agree on the sign, and span 0.08 eV, or 6% of r²SCAN+rVV10's value. RPBE, without dispersion, has the same sign as r²SCAN+rVV10.", "zero_point_term_to_add_eV": {"r²SCAN+rVV10": 0.06}}, {"quantity": "desorption energy of what leaves", "definition": "The energy of the products apart less that of the path's end. It includes the surface's relaxation afterwards, and no barrier to it was searched for.", "eV": {"r²SCAN+rVV10": 0.45, "HSE06-D3(BJ)": 0.5, "rev-vdW-DF2": 0.38, "RPBE": -0.18}, "agreement": "The slab's 3 methods with dispersion agree on the sign, and span 0.12 eV, or 27% of r²SCAN+rVV10's value. RPBE, without dispersion, has the opposite sign to r²SCAN+rVV10.", "zero_point_term_to_add_eV": {"r²SCAN+rVV10": -0.02}}], "rate_constants": {"about": "log₁₀ of rates in s⁻¹ over one saddle at one site, by harmonic transition-state theory. Each takes its method's energies, and r²SCAN+rVV10's quantum vibrations of the atoms that the zero-point terms cover, with those under 50 cm⁻¹ raised to that. The spread is that of the methods with dispersion. It isn't the whole error, since tunnelling, other paths, anharmonic motion and the other atoms' entropy are left out. None is given where a barrier is too low for the theory, or from a molecule that the method binds by under 3kT. They haven't been checked against measurements, and aren't rates of growth or etching.", "tables": [{"of": "From the surface before the step over the saddle.", "rates": [{"celsius": 1100, "log10_per_second": {"r²SCAN+rVV10": 2.1, "HSE06-D3(BJ)": 0.8, "rev-vdW-DF2": 2.3, "RPBE": 2.8}, "spread_in_decades": 1.5}, {"celsius": 1350, "log10_per_second": {"r²SCAN+rVV10": 4.2, "HSE06-D3(BJ)": 3.2, "rev-vdW-DF2": 4.4, "RPBE": 4.8}, "spread_in_decades": 1.2}, {"celsius": 1600, "log10_per_second": {"r²SCAN+rVV10": 5.8, "HSE06-D3(BJ)": 4.9, "rev-vdW-DF2": 5.9, "RPBE": 6.3}, "spread_in_decades": 1.0}]}, {"of": "Backwards from the path's end over the saddle. The molecule can desorb instead, so this doesn't rank gases by how readily they react.", "rates": [{"celsius": 1100, "log10_per_second": {"r²SCAN+rVV10": 6.4, "HSE06-D3(BJ)": 5.5, "rev-vdW-DF2": null, "RPBE": null}}, {"celsius": 1350, "log10_per_second": {"r²SCAN+rVV10": 7.7, "HSE06-D3(BJ)": 6.9, "rev-vdW-DF2": null, "RPBE": null}}]}]}, "states": {"about": "All of these are r²SCAN+rVV10's, unless a key names another method. An atom's number is its place in the cell, and a bonded neighbour is any atom within about 1.3 times the sum of the covalent radii, which at a saddle can be a mere contact. Energies count from the surface before the step, with any arriving gas far away. An imaginary wavenumber is from DFT's curvature along a direction that the optimiser's model gave, so its size is a lower limit. Atoms' moments are Hirshfeld's. A slab's gap and edges are those of the whole thin slab at its k-points, surface states and underside included, so they aren't the material's own. Those points omit Γ, so they can overstate even the slab's gap, and serve only to compare states. Where a molecule has no bound empty level, its LUMO is a state of its box. The dipole is the whole cell's, and is positive where its positive end is on top.", "in_order": [{"state": "the surface before the step", "is": "a minimum", "energy_eV": 0.0, "lengths_Å": {"C126–H125": 3.83, "N119–C126": 1.48, "Al3–H125": 1.63}, "bonded_neighbours_Å": {"Al3": "H125 1.63, N17 1.87, N13 1.87, N15 1.87", "N119": "C126 1.48, Al7 2.00, Al6 2.01, Al10 2.02", "H125": "Al3 1.63", "C126": "H132 1.10, H131 1.10, N119 1.48, C127 1.52"}, "bader_charges_e": {"Al3": 2.46, "N119": -1.92, "H125": -0.79, "C126": 0.41}, "gap_eV": {"r²SCAN+rVV10": 3.93, "HSE06-D3(BJ)": 4.73}, "band_edges_from_the_vacuum_eV": {"r²SCAN+rVV10": {"highest_filled": -5.86, "lowest_empty": -1.93}, "HSE06-D3(BJ)": {"highest_filled": -6.44, "lowest_empty": -1.71}}, "dipole_e_Å": 1.13}, {"state": "the path's start", "is": "a minimum", "energy_eV": 0.0, "lengths_Å": {"C126–H125": 3.71, "N119–C126": 1.48, "Al3–H125": 1.63}}, {"state": "the saddle", "is": "a saddle", "energy_eV": 3.81, "lengths_Å": {"C126–H125": 2.08, "N119–C126": 3.33, "Al3–H125": 1.67}, "angles_deg": {"N119–C126–H125": 80, "Al3–H125–C126": 149}, "imaginary_wavenumber_per_cm": 354, "bonded_neighbours_Å": {"Al3": "H125 1.67, N17 1.86, N15 1.86, N13 1.86", "N119": "Al6 1.96, Al10 1.96, Al7 1.96", "H125": "Al3 1.67", "C126": "H131 1.08, H132 1.08, C127 1.48"}, "bader_charges_e": {"Al3": 2.45, "N119": -1.83, "H125": -0.69, "C126": -0.05}, "moments_muB": {"cell": 0.0, "N119": 0.6, "C126": -0.53}, "gap_eV": {"r²SCAN+rVV10": 0.22, "HSE06-D3(BJ)": 0.69}, "dipole_e_Å": 1.14}, {"state": "the path's end", "is": "a minimum", "energy_eV": 1.43, "lengths_Å": {"C126–H125": 1.1, "N119–C126": 3.77, "Al3–H125": 2.56}, "bonded_neighbours_Å": {"Al3": "N17 1.78, N15 1.80, N13 1.80", "N119": "Al7 1.88, Al6 1.88, Al10 1.89", "H125": "C126 1.10", "C126": "H132 1.09, H125 1.10, H131 1.10, C127 1.52"}, "bader_charges_e": {"Al3": 2.48, "N119": -2.32, "H125": -0.06, "C126": 0.01}, "gap_eV": {"r²SCAN+rVV10": 2.52, "HSE06-D3(BJ)": 3.27}, "dipole_e_Å": 1.03}, {"state": "the surface after the step", "is": "a minimum", "bonded_neighbours_Å": {"Al3": "N17 1.77, N13 1.79, N15 1.79", "N119": "Al6 1.87, Al7 1.87, Al10 1.89"}, "bader_charges_e": {"Al3": 2.47, "N119": -2.33}, "gap_eV": {"r²SCAN+rVV10": 2.25, "HSE06-D3(BJ)": 3.02}, "band_edges_from_the_vacuum_eV": {"r²SCAN+rVV10": {"highest_filled": -4.95, "lowest_empty": -2.71}, "HSE06-D3(BJ)": {"highest_filled": -5.47, "lowest_empty": -2.45}}, "dipole_e_Å": 0.8}, {"state": "the leaving gas", "is": "a molecule of C₂H₆", "lengths_Å": {"C126–H125": 1.09}, "bonded_neighbours_Å": {"H125": "C126 1.09", "C126": "H131 1.09, H132 1.09, H125 1.09, C127 1.52"}, "bader_charges_e": {"H125": -0.02, "C126": 0.06}, "homo_lumo_gap_eV": {"r²SCAN+rVV10": 8.37, "HSE06-D3(BJ)": 8.77}}]}, "structures": {"about": "Positions in Å of the reacting groups and the atoms that hold them, with the vacuum along +z. The slab is periodic in its plane, so two bonded atoms may be printed a cell apart. The minima and saddles are r²SCAN+rVV10's.", "the path's start": "Al3 0.89 1.56 16.02; Al6 3.49 3.27 16.15; Al7 1.09 4.66 16.15; Al10 3.49 6.04 16.15; N13 1.78 0.03 15.39; N15 -0.86 1.55 15.39; N17 1.77 3.08 15.39; N119 2.68 4.66 17.36; H125 0.89 1.56 17.65; C126 2.71 4.56 18.84; C127 3.53 3.37 19.31; H128 3.09 2.44 18.94; H129 4.56 3.46 18.95; H130 3.57 3.31 20.40; H131 3.12 5.48 19.28; H132 1.70 4.47 19.24", "the saddle": "Al3 0.89 1.55 16.00; Al6 3.50 3.26 16.15; Al7 1.07 4.66 16.15; Al10 3.49 6.05 16.17; N13 1.78 0.03 15.39; N15 -0.86 1.55 15.39; N17 1.77 3.07 15.39; N119 2.68 4.65 17.28; H125 0.90 1.55 17.67; C126 1.63 2.35 19.45; C127 2.90 1.61 19.58; H128 2.75 0.55 19.79; H129 3.53 1.71 18.69; H130 3.51 2.01 20.41; H131 1.63 3.30 18.94; H132 0.80 2.11 20.10", "the path's end": "Al3 0.89 1.55 15.63; Al6 3.48 3.33 16.22; Al7 1.14 4.68 16.22; Al10 3.45 5.98 16.24; N13 1.78 0.01 15.38; N15 -0.89 1.55 15.38; N17 1.77 3.07 15.37; N119 2.67 4.63 17.31; H125 0.72 0.63 18.01; C126 0.89 1.56 18.57; C127 2.21 1.51 19.33; H128 2.20 0.71 20.07; H129 3.06 1.35 18.67; H130 2.38 2.46 19.84; H131 0.90 2.43 17.89; H132 0.03 1.69 19.22"}, "notes_on_the_results": {"doubts": ["Another proposed path, which might be lower, came to nothing in DFT. It reacted in another way first."]}, "run_times": ["relaxations with the learned potential PET-MAD and D3(BJ) (132 atoms): 46 s on 8 vCPUs (AMD EPYC).", "search for the step's paths with the learned potential PET-MAD and D3(BJ) (132 atoms): 6,688 s on 16 vCPUs (AMD EPYC).", "r²SCAN+rVV10 relaxation in our DFT code, with the learned potential PET-MAD choosing the steps, 3 runs (124 to 132 atoms): 71 to 151 s each on 16 vCPUs (AMD EPYC, Intel Xeon).", "r²SCAN+rVV10 single point in our DFT code, with a search for lower electronic states, 7 runs (124 to 132 atoms): 106 to 717 s each on 16 vCPUs (AMD EPYC, Intel Xeon).", "r²SCAN+rVV10 search for saddles and their ends in our DFT code, with the learned potential PET-MAD choosing the steps (132 atoms): 13,002 s on 16 vCPUs (AMD EPYC).", "r²SCAN+rVV10 relaxation of a molecule in our DFT code, with the learned potential PET-MAD choosing the steps (8 atoms): 26 s on 8 vCPUs (AMD EPYC).", "r²SCAN+rVV10 single point of a molecule in our DFT code, with a search for lower electronic states (8 atoms): 21 s on 8 vCPUs (AMD EPYC).", "rev-vdW-DF2 single point of a molecule in our DFT code, with a search for lower electronic states (8 atoms): 19 s on 8 vCPUs (AMD EPYC).", "RPBE single point of a molecule in our DFT code, with a search for lower electronic states (8 atoms): 16 s on 8 vCPUs (AMD EPYC).", "HSE06-D3(BJ) single point of a molecule in our DFT code, with a search for lower electronic states (8 atoms): 22 s on 8 vCPUs (AMD EPYC).", "rev-vdW-DF2 single point in our DFT code, with a search for lower electronic states (132 atoms): 232 s on 16 vCPUs (Intel Xeon).", "RPBE single point in our DFT code, with a search for lower electronic states (132 atoms): 136 s on 16 vCPUs (Intel Xeon).", "HSE06-D3(BJ) single point in our DFT code, with a search for lower electronic states (132 atoms): 24 s on one H100.", "rev-vdW-DF2 single points on 3 structures in our DFT code, with a search for lower electronic states (132 atoms): 488 s on 16 vCPUs (AMD EPYC).", "RPBE single points on 3 structures in our DFT code, with a search for lower electronic states (132 atoms): 278 s on 16 vCPUs (AMD EPYC).", "HSE06-D3(BJ) single points on 3 structures in our DFT code, with a search for lower electronic states (132 atoms): 60 s on one H100.", "r²SCAN+rVV10 force constants by finite differences in our DFT code, 4 runs (124 to 132 atoms): 509 to 9,632 s each on 16 vCPUs (AMD EPYC, Intel Xeon).", "r²SCAN+rVV10 force constants by finite differences in our DFT code (8 atoms): 146 s on 8 vCPUs (AMD EPYC)."]}